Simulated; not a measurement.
{"formula": "WMo2Te6", "space_group": "P3m1", "property": "Seebeck coefficient against doping and temperature", "of": {"carriers": "electrons"}, "method": {"name": "Boltzmann equation at a constant relaxation time, on r²SCAN's bands with spin–orbit coupling and without rVV10", "program": "The DFT code and BoltzTraP2 26.3.1", "known_error": "In our tests on 18 doped crystals with gaps under 1 eV in r²SCAN, it missed 76 measured coefficients by 24 μV/K in the median, and nine in ten by under 100. Our checks add no k-points between the lines that a note describes, so a value can occasionally be off by several times what they show, above all where many bands cross near an edge, as in a supercell."}, "notes": ["Each mass is that of one parabolic band with as many electrons and the same conductivity or Seebeck coefficient. Those are of the electrons alone, and count the undoped crystal's own among them.", "The values without an axis are for grains of all orientations side by side.", "While one sign of carrier conducts, the coefficient depends on how the relaxation time changes with energy, and not on its length. The second set of values has scattering in proportion to the density of states, which in doped crystals missed measurements by more, nearly always falling short, and sometimes had the wrong sign.", "The highest power factor is sought among the dopings of 10¹⁷ to 10²¹ per cm³ that give the coefficient the carriers' own sign, and leave the Fermi level within 0.5 eV of the gap.", "Doping only moves the Fermi level in the static crystal's bands, which is crude at 10²¹ per cm³. Phonon drag and polarons are left out, and whether the crystal can be so doped or so heated isn't calculated.", "The remaining notes are on the crystal's structure and ground state.", "Without spin–orbit coupling, a narrow gap in r²SCAN+rVV10 of a compound of Sb, Te, Hg or Tl can be too wide as well as too narrow.", "With spin–orbit coupling a gap in r²SCAN+rVV10 is usually too narrow, so it needn't be nearer the real one than the gap without."], "caution": "Some of these results are doubtful; see the notes after them.", "structure": {"cell": {"a": 3.54, "c": 22.029}, "sites": [["W", "1a", 0, 0, 0], ["Mo", "1a", 0, 0, 0.3557], ["Mo", "1b", "1/3", "2/3", 0.6777], ["Te", "1a", 0, 0, 0.5962], ["Te", "1a", 0, 0, 0.7592], ["Te", "1b", "1/3", "2/3", 0.0816], ["Te", "1b", "1/3", "2/3", 0.2743], ["Te", "1b", "1/3", "2/3", 0.4372], ["Te", "1b", "1/3", "2/3", 0.9183]], "relaxed_in": "r²SCAN+rVV10", "starting_structure": "a calculated one from the Alexandria database"}, "values": {"net_doping_per_cm3": [1e+18, 1e+19, 1e+20, 1e+21], "seebeck_coefficient_microvolt_per_K": {"300 K": [-600, -404, -219, -70], "600 K": [-658, -498, -303, -124], "900 K": [-111, -460, -350, -163]}, "seebeck_coefficient_with_scattering_by_density_of_states_microvolt_per_K": {"300 K": [-500, -305, -135, -40], "600 K": [-320, -421, -234, -75], "900 K": [333, 1, -279, -110]}, "seebeck_coefficient_by_axis_microvolt_per_K": {"a": {"300 K": [-613, -416, -231, -73], "600 K": [-660, -506, -310, -125], "900 K": [-81, -454, -353, -163]}, "c": {"300 K": [-548, -351, -163, -26], "600 K": [-644, -448, -255, -107], "900 K": [-604, -518, -330, -166]}}, "conductivity_over_relaxation_time_1e18_per_ohm_m_s": {"300 K": [0.04, 0.4, 3.8, 29], "600 K": [0.032, 0.31, 3.0, 25], "900 K": [0.15, 0.28, 2.4, 21]}, "conductivity_over_relaxation_time_by_axis_1e18_per_ohm_m_s": {"a": {"300 K": [0.048, 0.48, 4.7, 40], "600 K": [0.042, 0.4, 4.0, 34], "900 K": [0.21, 0.38, 3.2, 28]}, "c": {"300 K": [0.024, 0.23, 1.9, 6.5], "600 K": [0.012, 0.12, 1.1, 6.1], "900 K": [0.025, 0.082, 0.74, 5.6]}}, "undoped_seebeck_coefficient_microvolt_per_K": {"300 K": 93, "600 K": 18, "900 K": -19}, "undoped_seebeck_coefficient_with_scattering_by_density_of_states_microvolt_per_K": {"300 K": 952, "600 K": 527, "900 K": 343}, "undoped_seebeck_coefficient_by_axis_microvolt_per_K": {"a": {"300 K": 230, "600 K": 64, "900 K": 11}, "c": {"300 K": -1360, "600 K": -800, "900 K": -611}}, "undoped_conductivity_over_relaxation_time_1e18_per_ohm_m_s": {"300 K": 5.7e-06, "600 K": 0.01, "900 K": 0.15}, "undoped_conductivity_over_relaxation_time_by_axis_1e18_per_ohm_m_s": {"a": {"300 K": 7.9e-06, "600 K": 0.014, "900 K": 0.21}, "c": {"300 K": 1.5e-06, "600 K": 0.0016, "900 K": 0.021}}, "undoped_carriers_of_each_sign_per_cm3": {"300 K": 61000000000000.0, "600 K": 1.4e+17, "900 K": 2.6e+18}, "fermi_level_above_the_conduction_band_bottom_eV": {"300 K": [-0.11, -0.05, 0.02, 0.13], "600 K": [-0.29, -0.17, -0.05, 0.11], "900 K": [-0.4, -0.31, -0.13, 0.07]}, "conductivity_mass_in_electron_masses": {"300 K": [0.71, 0.71, 0.75, 0.98], "600 K": [0.92, 0.92, 0.94, 1.1], "900 K": [1.1, 1.2, 1.2, 1.4]}, "seebeck_mass_in_electron_masses": {"300 K": [2.3, 2.3, 2.4, 2.4], "600 K": [2.4, 2.4, 2.4, 2.3], "900 K": [2.4, 2.4, 2.4, 2.3]}, "highest_power_factor_over_relaxation_time_1e10_W_per_m_K2_s": {"300 K": 21, "600 K": 42, "900 K": 56}, "doping_at_that_power_factor_per_cm3": {"300 K": 3e+20, "600 K": 5e+20, "900 K": 8e+20}, "seebeck_coefficient_at_that_power_factor_microvolt_per_K": {"300 K": -147, "600 K": -168, "900 K": -178}, "gap_of_these_bands_eV": 0.68}, "ground_state": {"method": "r²SCAN+rVV10", "program": "dft", "energy_above_hull_meV_per_atom": 22, "magnetic_order": "none"}, "notes_on_the_results": {"notes": ["The undoped crystal's own electrons and holes change the coefficient by 10 μV/K or more up to 10¹⁸ per cm³ at 600 K and up to 10¹⁹ at 900 K, and the second set's often at heavier doping and lower temperature too. Those values hang on the gap, and on giving electrons and holes the same relaxation time. r²SCAN usually makes a gap too narrow. HSE06 gives these bands a gap of 0.87 eV.", "The bands have a gap of 0.68 eV, against a gap of 0.94 eV without spin–orbit coupling.", "The sums count the calculated bands' states within 1.2 eV of the band edges, with BoltzTraP2's limit on the Fermi function's argument (fd._FD_XMAX) set to 60. For the second set, our script finds the mean squared velocity at each energy in bins of 0.005 meV, on up to eight randomly shifted k-meshes.", "BoltzTraP2 interpolated the bands from 771 k-points that symmetry leaves distinct, and misses further points near the edges by about 1 meV. The crystal's lattice planes lie up to 22.0 Å apart, so each k-point near a band edge was put on a line of 16 across the zone, at right angles to those planes. As a check, the sums were repeated with lines of half as many, and with a Fourier series that is smoother from one line to the next, each time with other random shifts. That changes the given tables of Seebeck coefficients and conductivities by 1% or less, with a coefficient's size taken as at least 86 μV/K and at most 500.", "The undoped values hang on the gap, and the coefficient above all on the assumption that electrons and holes have the same relaxation time. At 900 K the two sets disagree even in its sign, so the bands alone don't settle it. At 300 K they hold only for a perfect crystal, since a real one's defects can outnumber so few carriers."]}, "run_times": {"this_property": ["r²SCAN single point, 2 runs (9 atoms): 8 s (49 k-points) and 18 s (225 k-points) on 4 vCPUs (AMD EPYC).", "r²SCAN single point with band energies, 2 runs (9 atoms, 144 k-points): 18 s (bands at 11 k-points) and 36 s (bands at 61 k-points) on 4 vCPUs (AMD EPYC).", "r²SCAN+SOC single point with band energies, 3 runs (9 atoms, 144 k-points): from 19 s (bands at 12 k-points) to 25 s (bands at 82 k-points) on 16 vCPUs, summing to 64 s.", "r²SCAN+SOC single point with band energies, 3 runs (9 atoms, 144 k-points): from 1.7 min (bands at 229 k-points) to 4.0 min (bands at 230 k-points) on 16 vCPUs (Intel Xeon), summing to 8.8 min.", "BoltzTraP2, band interpolation and Boltzmann transport, 3 runs (9 atoms, 24 bands): from 21 s (391 irreducible k-points) to 1.9 min (771 irreducible k-points) on 4 vCPUs (AMD EPYC), summing to 3.6 min.", "Together these used 2.9 vCPU-hours."]}}